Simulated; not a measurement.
{"formula": "Pd5Sb2", "space_group": "C2/m", "property": "Bader charges", "method": {"name": "r²SCAN, with Bader's analysis of the density", "program": "our DFT code", "known_error": "In our tests on over 100 crystals, our DFT code's and VASP's mean charges of an element differed by 0.01 e in the median, and by about 0.3 e at most, in perchlorates, where our DFT code's match a calculation with all the electrons."}, "notes": ["A Bader charge is not an oxidation state: in a salt it's usually smaller, and in an alloy it also counts how the atoms share the space.", "Our own script averages the atoms' charges, and gives any maximum of the density on a bond between two like atoms of a non-metal or metalloid to those atoms.", "Electrons between the atoms, as in an electride, count as an atom's unless the density has a maximum there.", "The values leave out spin–orbit coupling."], "caution": "The crystal's structure or ground state is in some doubt; see the notes after the results.", "structure": {"cell": {"a": 14.274, "b": 5.676, "c": 6.634, "beta": 117.76}, "sites": [["Pd", "4g", 0, 0.2492, 0], ["Pd", "4i", 0.0898, 0, 0.4253], ["Pd", "4i", 0.3989, 0, 0.2205], ["Pd", "8j", 0.2296, 0.2491, 0.2431], ["Sb", "4i", 0.1248, 0, 0.8569], ["Sb", "4i", 0.3847, 0, 0.6086]], "relaxed_in": "r²SCAN", "starting_structure": "a calculated one from the Open Quantum Materials Database"}, "values": {"mean_charges_e": {"Pd": -0.23, "Sb": 0.56}, "mean_basin_volumes_Å3": {"Pd": 16.7, "Sb": 17.7}}, "ground_state": {"method": "r²SCAN", "program": "our DFT code", "energy_above_hull_meV_per_atom": 16, "magnetic_order": "none"}, "notes_on_the_results": {"notes": ["The remaining notes are on the crystal's structure and ground state.", "Another structure of this formula, a measured one (COD 9012382) in space group P6_3cm, lies 15 meV per atom below the crystal."]}, "run_times": {"this_property": ["Our DFT code, r²SCAN single point with Bader charges (14 atoms, 384 k-points): 37 s on 16 vCPUs (Intel Xeon)."]}}